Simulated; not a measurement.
{"material": "amorphous Si₃₅Al₂₈B₂₀Mg₁₇ oxide", "nominal_atomic_percent": {"Al": 10.81, "B": 7.72, "Mg": 6.56, "O": 61.39, "Si": 13.51}, "how_its_cells_were_made": "The learned potential PET-MAD-S 1.6 cooled 6 melts of about 98 atoms (starting temperature 3900 to 4400 K) at 110 to 120 K/ps, with its pressure corrected to DFT's, to 45% of their starting temperature, and then to 300 K in a few ps. VASP, in r²SCAN+rVV10 without spin, then relaxed each glass's atoms and volume at 0 K. Springs kept the hot anions from pairing. So fast a quench leaves more disorder than a real glass has, and the composition may really crystallise or unmix.", "cells": 6, "density": {"method": "The volume that VASP's r²SCAN+rVV10 gave after the learned potential's quench.", "known_error": "It was 4% from the measured density (root mean square) in 45 oxide glasses and dense films.", "g_per_cm3": 2.53}, "thermal_conductivity": {"method": "Calculated by the harmonic theory of Allen and Feldman, in r²SCAN+rVV10 without spin, by our plane-wave PAW DFT code. That relaxed each cell's atoms again at its volume, to 0.003 eV/Å, and found its force constants by perturbation theory, at 500 eV and Γ. They were interpolated to 4×4×4 wavevectors, with the long-ranged forces of the Born charges. A mode's diffusivity sums its couplings to the others by the heat flux, and we gave that sum's delta function a Gaussian's standard deviation of 1.5 to 1.6 meV, which is four spacings of the lower half of the modes. The modes have Bose–Einstein statistics, and the structure is frozen at every temperature. Anharmonicity, the long free paths of sound waves, any electrons' heat and a film's interfaces are left out.", "known_error": "It usually reads low, and it failed its check on films. For about 55 bulk oxide glasses at room temperature, it gave a median 0.8 of the measured value, and 0.65 to 1.1 for eight in ten. About a quarter of those were measured as diffusivities, which we multiplied by our own heat capacities. For 19 oxide and nitride films the median was 0.8 too, but that range was 0.5 to 1.6, and it predicted the changes between one laboratory's films no better than assuming none. In–Zn and In–Ga–Zn oxides read 0.45 to 0.75, and no oxide of Hf or Zr could be checked. Other temperatures are nearly unchecked, and the cold values can be much lower still, as Si₃N₄'s was at 100 K.", "numerical_tests": "In tests on three to fourteen oxide cells each, other k-points, a higher cutoff or HSE06 moved the value at 300 K by under 2%. Twice the atoms moved Al₂O₃'s by 2%, and SiO₂'s by −1 ± 8%. VASP's force constants, with our own sum, agreed within 3% in two cells.", "cautions": ["Some of these results are doubtful; see the notes after them."], "at_300_k_w_per_m_k": 0.923, "its_standard_error_over_the_cells": 0.02, "by_cell_at_300_k_w_per_m_k": {"1": 0.999, "2": 0.886, "3": 0.972, "4": 0.915, "5": 0.913, "6": 0.853}, "thermal_diffusivity_at_300_k_mm2_per_s": 0.456, "by_temperature_w_per_m_k": {"100 K": 0.436, "150 K": 0.626, "200 K": 0.759, "250 K": 0.854, "300 K": 0.923, "400 K": 1.01, "500 K": 1.07, "600 K": 1.1}, "notes_on_the_results": {"cautions": ["In cell 1, some interpolated modes away from Γ are imaginary, and are left out."]}}, "minimum_thermal_conductivity": {"method": "Cahill and Pohl's formula, for comparison, with the speeds of sound from Voigt's averages of VASP's r²SCAN+rVV10 elastic constants. For those a learned potential proposed how the ions follow a strain.", "known_error": "For about 75 oxides and nitrides, the value at 300 K was a median 1.0 times the measured one, and 0.7 to 1.6 for eight in ten. Such cells' Young's moduli average about a fifth under the measured ones, so the speeds are probably a tenth low.", "longitudinal_and_transverse_speeds_km_per_s": [6.26, 3.57], "at_300_k_w_per_m_k": 1.2, "at_high_temperature_w_per_m_k": 1.4}, "thermodynamics": {"method": "Our harmonic sums over the same r²SCAN+rVV10 modes of our DFT code, at constant volume.", "known_error": "They weren't checked against measurements. They leave out anharmonicity, expansion, the glass transition and the configurational entropy.", "heat_capacity_j_per_g_k": {"100 K": 0.275, "150 K": 0.442, "200 K": 0.583, "250 K": 0.701, "300 K": 0.798, "400 K": 0.943, "500 K": 1.04, "600 K": 1.11}, "vibrational_entropy_at_300_k_j_per_k_and_mole_of_atoms": 14.0, "zero_point_energy_mev_per_atom": 102.0}, "vibrations": {"method": "Our sums over the same harmonic r²SCAN+rVV10 modes and Allen–Feldman diffusivities of our DFT code, with the cells pooled. A participation ratio is 1 where all atoms share a mode's energy equally.", "known_error": "They weren't checked against measurements. In four cells of various glasses, VASP's wavenumbers agreed within about 5 cm⁻¹ (root mean square). So small a cell describes the lowest band poorly, and overstates a localised mode's participation ratio.", "columns": ["per cent of the modes", "their mean diffusivity in mm²/s", "per cent of the conductivity at 300 K", "their mean participation ratio at Γ", "per cent of the infrared intensity at Γ, by the Born charges of every cell"], "by_wavenumber_per_cm": {"0 to 100": [4.8, 0.875, 15.0, 0.41, 0.2], "100 to 200": [12.4, 0.625, 26.7, 0.45, 1.2], "200 to 300": [13.1, 0.53, 22.2, 0.43, 2.7], "300 to 400": [12.6, 0.437, 15.8, 0.44, 5.9], "400 to 500": [10.6, 0.349, 9.3, 0.44, 7.9], "500 to 600": [8.2, 0.255, 4.4, 0.36, 6.3], "600 to 700": [8.3, 0.225, 3.2, 0.29, 7.9], "700 to 800": [6.7, 0.18, 1.7, 0.24, 7.2], "800 to 900": [4.5, 0.102, 0.5, 0.13, 8.6], "900 to 1000": [4.8, 0.127, 0.5, 0.11, 11.1], "1000 to 1100": [5.7, 0.143, 0.5, 0.13, 12.4], "1100 to 1200": [3.4, 0.166, 0.3, 0.1, 9.3], "1200 to 1300": [1.9, 0.115, 0.1, 0.05, 6.4], "1300 to 1400": [1.4, 0.112, 0.0, 0.05, 4.8], "1400 to 1500": [1.3, 0.111, 0.0, 0.04, 5.4], "1500 to 1600": [0.5, 0.118, 0.0, 0.03, 2.8]}}, "dielectric_response": {"method": "Perturbation theory in r²SCAN+rVV10 by our DFT code, on a shifted 2×2×2 mesh, with the ions' part from the harmonic modes at Γ. One soft mode can dominate that part in a cell, so these are medians over every cell.", "known_error": "These weren't themselves checked against measurements. In 356 oxide cells both constants were a median 2% above those of a method in VASP, whose static constant erred by about 25% against measured oxides. That one was 1.6 to 1.8 times too high for five of nine films with much La or Zr, and only 0.4 to 0.6 of the four highest measured constants, those of Nb₂O₅, SrTa₂O₆, LaLuO₃ and a bismuth borate.", "electronic_dielectric_constant": 2.4, "static_dielectric_constant": 5.67, "mean_born_charges_e": {"Al": 2.7, "B": 2.16, "Mg": 2.04, "O": -1.65, "Si": 3.12}}, "run_times": ["r²SCAN+rVV10 relaxation, perturbation theory with a field and Allen–Feldman sums in our DFT code, 6 runs (96 to 101 atoms): 322 to 464 s each on 16 vCPUs (AMD EPYC)."]}